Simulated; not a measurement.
{"material": "K₀.₅Na₀.₅TaO₃/K₀.₅Ag₀.₅Ta₀.₂₅Nb₀.₇₅O₃ on K₀.₅Na₀.₅TaO₃(001)", "family": "junctions of perovskite oxides", "design": {"substrate": "K0.5Na0.5TaO3", "face": "001", "first": "K0.5Na0.5TaO3", "second": "K0.5Ag0.5Ta0.25Nb0.75O3"}, "junction": "K₀.₅Na₀.₅TaO₃/K₀.₅Ag₀.₅Ta₀.₂₅Nb₀.₇₅O₃ on K₀.₅Na₀.₅TaO₃(001)", "structure": "perovskite", "substrate": "K₀.₅Na₀.₅TaO₃", "face": "(001)", "method": {"program": "dft", "version": "0.2.0 for most permittivities and relaxations of superlattices", "settings": "PAW at 520 eV. Each layer is relaxed in r²SCAN as a strained bulk crystal. Its band edges are those of a dielectric-dependent hybrid, which is PBE0 with its share of exact exchange set once to the inverse of the layer's electronic permittivity in r²SCAN. r²SCAN adds the shifts from a finer k-mesh and from spin–orbit coupling. The potentials at the atoms of an r²SCAN superlattice line up the two layers, whose middles are held while the interfaces relax, and the barriers are the mean of its two interfaces'."}, "check_against_measurements": {"summary": "The barrier for holes was compared with five measured junctions (Schafranek et al., 2011; Treske et al., 2015; Baniecki et al., 2017; Kim et al., 2019; Hoffmann et al., 2026), which are too few for a verdict. Two of the five are photoemission values that their authors think 0.3 and 0.4 eV too small, and two more junctions were left out since laboratories disagree. Its mean error was 0.58 eV in a value, more than the measured values' mean size of 0.34 eV, and 0.43 eV in a change between two junctions, which beats predicting no change (0.73 eV) only through one of the five. Two barriers calculated as 1.1 eV were measured as 0.16 and 0.30 eV, and one calculated as −0.54 eV as 0.15 eV. HSE06, which hadn't been chosen beforehand, did better on the same five, with 0.37 eV in a value and 0.16 eV in a change. The barrier for electrons did worse than predicting no change, with a mean error of 1.2 eV on six junctions, whose values were derived from valence offsets and gaps, or from tunnelling fits that their authors call underestimates (Kim et al., 2017 and 2019; Cho et al., 2021). Alloys and the gaps are unchecked.", "properties": {"barrier for holes": {"bar": "missed, with too few cases, an error in a change of 0.43 eV, against a bar of 0.35 and 0.73 for predicting no change, and an error in a value of 0.58 eV, against a bar of 0.17", "least_change_taken_as_resolved": "0.75 eV"}}, "failed": {"barrier for electrons": "an error in a change of 0.83 eV, against a bar of 0.13 and 0.27 for predicting no change"}}, "warnings": "An alloy is one small ordered cell, the interfaces are undoped, and the atoms don't vibrate. Whether a layer could be grown, or would relax its strain, separate or take another structure, is untested. Each bulk layer keeps a centre of inversion, so a ferroelectric is calculated unpolarised. The superlattice's free planes can polarise. In five junctions with a titanate, barring their moves in the plane changed the r²SCAN line-up by up to 0.05 eV. Relaxed in the DFT code's r²SCAN, eleven alloys' lattice constants lay from 0.1% below to 0.8% above the interpolated ones, so an alloy's strains can be out by that much. Two B cations in equal amounts are in rock-salt order, whose gap may be far from a random alloy's. The layers share an AO plane at one interface and a BO₂ plane at the other, and the barriers are the mean of the two. Those planes leave no charge even where the cations' valences differ, so any electron gas is left out.", "definitions": "The barrier for electrons is the second layer's conduction edge less the first's, and that for holes is the first's valence edge less the second's. Of the four methods, the last is the result, and the only one that the check against measurements speaks of. The substrate only sets the lattice in the plane. Strain is positive under tension, against a lattice that in an alloy is interpolated linearly between calculated ones.", "barriers_from_the_first_layer_into_the_second_eV": {"r²SCAN": {"electrons": -0.647, "holes": -0.241}, "HSE06": {"electrons": -0.718, "holes": -0.153}, "dielectric-dependent hybrid": {"electrons": -0.814, "holes": -0.416}, "that hybrid with spin–orbit coupling": {"electrons": -0.68, "holes": -0.459}}, "calculated_alignment": "straddling (type I)", "layers": [{"material": "K₀.₅Na₀.₅TaO₃", "is_an_ordered_model_of_an_alloy": true, "strains_along_the_cell_vectors_in_the_plane_percent": [0.0, 0.0], "principal_strains_in_the_plane_percent": [0.0, 0.0], "strain_along_the_growth_percent": 1.03, "mean_bonds_A": {"Ta–O": 1.976}, "mean_B_O_B_angles_degrees": {"in the plane": 176.8, "across the plane": 177.8}, "electronic_permittivity_r2scan": 4.76, "share_of_exact_exchange": 0.21, "orbitals_of_the_edges_r2scan": {"valence": {"O 2p": 1.0}, "conduction": {"Ta 5d": 0.999}}, "gap_eV": {"r²SCAN": 2.736, "HSE06": 3.693, "dielectric-dependent hybrid": 4.089, "that hybrid with spin–orbit coupling": 3.946}, "structure_before_relaxing_A": {"symbols": ["O", "O", "O", "O", "O", "O", "O", "O", "O", "O", "O", "O", "Ta", "Ta", "Ta", "Ta", "K", "Na", "K", "Na"], "cell": [[5.567, 0.0, 0.0], [0.0, 5.567, 0.0], [0.0, 0.0, 7.873]], "positions": [[1.252575, 1.530925, -0.196823], [4.036075, 1.252575, 0.196823], [1.530925, 4.314425, -0.196823], [4.314425, 4.036075, 0.196823], [0.278353, 0.0, 1.96825], [2.505147, 2.7835, 1.96825], [1.252575, 1.530925, 4.133323], [4.036075, 1.252575, 3.739677], [1.530925, 4.314425, 4.133323], [4.314425, 4.036075, 3.739677], [-0.278353, 0.0, 5.90475], [3.061853, 2.7835, 5.90475], [0.0, 0.0, 0.0], [2.7835, 2.7835, 0.0], [0.0, 0.0, 3.9365], [2.7835, 2.7835, 3.9365], [2.7835, 0.0, 1.96825], [0.0, 2.7835, 1.96825], [2.7835, 0.0, 5.90475], [0.0, 2.7835, 5.90475]]}, "structure_after_relaxing_A": {"symbols": ["O", "O", "O", "O", "O", "O", "O", "O", "O", "O", "O", "O", "Ta", "Ta", "Ta", "Ta", "K", "Na", "K", "Na"], "cell": [[5.567, 0.0, 0.0], [0.0, 5.567, 0.0], [0.0, 0.0, 7.953786]], "positions": [[1.34385, 1.43965, 7.916644], [4.151273, 1.36775, -0.00194], [1.415727, 4.19925, 7.955727], [4.22315, 4.12735, 0.037143], [0.020175, 0.032599, 1.988447], [2.753797, 2.760869, 1.988447], [1.34385, 1.43965, 4.014036], [4.151273, 1.36775, 3.978834], [1.415727, 4.19925, 3.974953], [4.22315, 4.12735, 3.93975], [5.546825, -0.032599, 5.96534], [2.813203, 2.806131, 5.96534], [-0.0, 0.0, 0.0], [2.7835, 2.7835, 0.0], [-0.0, 0.0, 3.976893], [2.7835, 2.7835, 3.976893], [2.786238, -0.002711, 1.988447], [0.003369, 2.779999, 1.988447], [2.780762, 0.002711, 5.96534], [-0.003369, 2.787001, 5.96534]]}}, {"material": "K₀.₅Ag₀.₅Ta₀.₂₅Nb₀.₇₅O₃", "is_an_ordered_model_of_an_alloy": true, "strains_along_the_cell_vectors_in_the_plane_percent": [-0.62, -0.62], "principal_strains_in_the_plane_percent": [-0.62, -0.62], "strain_along_the_growth_percent": 0.64, "mean_bonds_A": {"Ta–O": 1.983, "Nb–O": 1.984}, "mean_B_O_B_angles_degrees": {"in the plane": 170.1, "across the plane": 170.8}, "electronic_permittivity_r2scan": 6.01, "share_of_exact_exchange": 0.166, "orbitals_of_the_edges_r2scan": {"valence": {"O 2p": 0.48, "Ag 4d": 0.52}, "conduction": {"Nb 4d": 0.986, "Ag 4d": 0.011}}, "gap_eV": {"r²SCAN": 1.848, "HSE06": 2.822, "dielectric-dependent hybrid": 2.859, "that hybrid with spin–orbit coupling": 2.807}, "structure_before_relaxing_A": {"symbols": ["O", "O", "O", "O", "O", "O", "O", "O", "O", "O", "O", "O", "Ta", "Nb", "Nb", "Nb", "K", "Ag", "K", "Ag"], "cell": [[5.567, 0.0, 0.0], [0.0, 5.567, 0.0], [0.0, 0.0, 7.951846]], "positions": [[1.252575, 1.530925, -0.198807], [4.036075, 1.252575, 0.198807], [1.530925, 4.314425, -0.198807], [4.314425, 4.036075, 0.198807], [0.278335, 0.0, 1.987962], [2.505165, 2.7835, 1.987962], [1.252575, 1.530925, 4.17473], [4.036075, 1.252575, 3.777116], [1.530925, 4.314425, 4.17473], [4.314425, 4.036075, 3.777116], [-0.278335, 0.0, 5.963885], [3.061835, 2.7835, 5.963885], [0.0, 0.0, 0.0], [2.7835, 2.7835, 0.0], [0.0, 0.0, 3.975923], [2.7835, 2.7835, 3.975923], [2.7835, 0.0, 1.987962], [0.0, 2.7835, 1.987962], [2.7835, 0.0, 5.963885], [0.0, 2.7835, 5.963885]]}, "structure_after_relaxing_A": {"symbols": ["O", "O", "O", "O", "O", "O", "O", "O", "O", "O", "O", "O", "Ta", "Nb", "Nb", "Nb", "K", "Ag", "K", "Ag"], "cell": [[5.567, 0.0, 0.0], [0.0, 5.567, 0.0], [0.000691, -0.001114, 7.972529]], "positions": [[1.301984, 1.479674, 7.809829], [4.083918, 1.300346, 0.000283], [1.483773, 4.26554, 7.972246], [4.265707, 4.086212, 0.1627], [0.085808, 0.134452, 1.990687], [2.647321, 2.698207, 1.993988], [1.295796, 1.486848, 4.150075], [4.079493, 1.294198, 3.985631], [1.488198, 4.271688, 3.986899], [4.271895, 4.079038, 3.822454], [5.481883, -0.135566, 5.981842], [2.92037, 2.867679, 5.978541], [-0.0, 0.0, 0.0], [2.7835, 2.7835, 0.0], [0.000345, -0.000557, 3.986265], [2.783845, 2.782943, 3.986265], [2.79796, -0.01473, 1.995294], [0.01114, 2.774348, 1.996436], [2.769731, 0.013616, 5.977236], [-0.010449, 2.791538, 5.976093]]}}], "superlattice": {"thicknesses_A": {"K₀.₅Ag₀.₅Ta₀.₂₅Nb₀.₇₅O₃": 21.9, "K₀.₅Na₀.₅TaO₃": 25.8}, "atoms_held": [1, 3, 6, 8, 11, 14, 17, 20, 23, 26, 29, 31, 34, 36, 39, 42, 45, 48, 51, 53, 56, 59, 63, 66, 70, 73, 76, 79, 82, 85, 89, 92, 95, 98, 102, 105, 108, 111, 115, 118], "structure_before_relaxing_A": {"symbols": ["O", "O", "O", "O", "O", "O", "O", "O", "O", "O", "O", "O", "O", "O", "O", "O", "O", "O", "O", "O", "O", "O", "O", "O", "O", "O", "O", "O", "O", "O", "O", "O", "O", "Ta", "Ta", "Ta", "Nb", "Nb", "Nb", "Nb", "Nb", "Nb", "Nb", "Nb", "K", "K", "K", "Ag", "Ag", "Ag", "K", "K", "Ag", "Ag", "Ag", "O", "O", "O", "O", "O", "O", "O", "O", "O", "O", "O", "O", "O", "O", "O", "O", "O", "O", "O", "O", "O", "O", "O", "O", "O", "O", "O", "O", "O", "O", "O", "O", "O", "O", "O", "O", "O", "O", "O", "Ta", "Ta", "Ta", "Ta", "Ta", "Ta", "Ta", "Ta", "Ta", "Ta", "Ta", "Ta", "Ta", "K", "K", "K", "Na", "Na", "Na", "K", "K", "K", "K", "Na", "Na", "Na"], "cell": [[5.567, 0.0, 0.0], [0.0, 5.567, 0.0], [0.0019, -0.003064, 47.774259]], "positions": [[1.303193, 1.477724, 47.611559], [1.301984, 1.479674, 7.809829], [1.302675, 1.47856, 15.782358], [4.084609, 1.299232, 7.972812], [4.0853, 1.298118, 15.945341], [1.484982, 4.26359, 47.773976], [1.483773, 4.26554, 7.972246], [1.484464, 4.264426, 15.944775], [4.266398, 4.085098, 8.135229], [4.267089, 4.083984, 16.107758], [0.085808, 0.134452, 1.990687], [0.086499, 0.133338, 9.963216], [0.08719, 0.132224, 17.935745], [2.647321, 2.698207, 1.993988], [2.648012, 2.697093, 9.966517], [2.648703, 2.695979, 17.939046], [1.295796, 1.486848, 4.150075], [1.296487, 1.485734, 12.122604], [1.297178, 1.48462, 20.095133], [4.079493, 1.294198, 3.985631], [4.080184, 1.293084, 11.95816], [4.080875, 1.29197, 19.930689], [1.488198, 4.271688, 3.986899], [1.488889, 4.270574, 11.959428], [1.48958, 4.26946, 19.931957], [4.271895, 4.079038, 3.822454], [4.272586, 4.077924, 11.794983], [4.273277, 4.07681, 19.767512], [5.481883, 5.431434, 5.981842], [5.482574, 5.43032, 13.954371], [2.92037, 2.867679, 5.978541], [2.921061, 2.866565, 13.95107], [2.921752, 2.865451, 21.923599], [0.0, 0.0, -0.0], [0.000691, 5.565886, 7.972529], [0.001382, 5.564772, 15.945058], [2.784191, 2.782386, 7.972529], [2.784882, 2.781272, 15.945058], [0.000345, 5.566443, 3.986265], [0.001036, 5.565329, 11.958794], [0.001727, 5.564215, 19.931323], [2.783845, 2.782943, 3.986265], [2.784536, 2.781829, 11.958794], [2.785227, 2.780715, 19.931323], [2.79796, 5.55227, 1.995294], [2.798651, 5.551156, 9.967823], [2.799342, 5.550042, 17.940352], [0.01114, 2.774348, 1.996436], [0.011831, 2.773234, 9.968965], [0.012522, 2.77212, 17.941494], [2.769731, 0.013616, 5.977236], [2.770422, 0.012502, 13.949765], [5.556551, 2.791538, 5.976093], [5.557242, 2.790424, 13.948622], [5.557933, 2.78931, 21.921151], [1.34575, 1.436586, 23.875759], [1.34575, 1.436586, 31.829545], [1.34575, 1.436586, 39.783331], [4.153173, 1.364686, 23.910961], [4.153173, 1.364686, 31.864747], [4.153173, 1.364686, 39.818533], [4.153173, 1.364686, 47.772319], [1.417627, 4.196187, 23.914842], [1.417627, 4.196187, 31.868628], [1.417627, 4.196187, 39.822414], [4.22505, 4.124286, 23.950044], [4.22505, 4.124286, 31.90383], [4.22505, 4.124286, 39.857616], [4.22315, 4.12735, 0.037143], [0.022075, 0.029536, 25.901348], [0.022075, 0.029536, 33.855134], [0.022075, 0.029536, 41.80892], [2.755697, 2.757806, 25.901348], [2.755697, 2.757806, 33.855134], [2.755697, 2.757806, 41.80892], [1.34575, 1.436586, 27.926937], [1.34575, 1.436586, 35.880723], [1.34575, 1.436586, 43.834509], [4.153173, 1.364686, 27.891735], [4.153173, 1.364686, 35.845521], [4.153173, 1.364686, 43.799307], [1.417627, 4.196187, 27.887854], [1.417627, 4.196187, 35.84164], [1.417627, 4.196187, 43.795426], [4.22505, 4.124286, 27.852651], [4.22505, 4.124286, 35.806437], [4.22505, 4.124286, 43.760223], [5.548725, 5.531338, 21.924455], [5.548725, 5.531338, 29.878241], [5.548725, 5.531338, 37.832027], [5.548725, 5.531338, 45.785813], [2.815103, 2.803068, 29.878241], [2.815103, 2.803068, 37.832027], [2.815103, 2.803068, 45.785813], [0.0019, 5.563937, 23.912901], [0.0019, 5.563937, 31.866687], [0.0019, 5.563937, 39.820473], [2.7854, 2.780436, 23.912901], [2.7854, 2.780436, 31.866687], [2.7854, 2.780436, 39.820473], [2.7835, 2.7835, -0.0], [0.0019, 5.563937, 27.889794], [0.0019, 5.563937, 35.84358], [0.0019, 5.563937, 43.797366], [2.7854, 2.780436, 27.889794], [2.7854, 2.780436, 35.84358], [2.7854, 2.780436, 43.797366], [2.788138, 5.561226, 25.901348], [2.788138, 5.561226, 33.855134], [2.788138, 5.561226, 41.80892], [0.005269, 2.776936, 25.901348], [0.005269, 2.776936, 33.855134], [0.005269, 2.776936, 41.80892], [2.782662, -0.000352, 21.924455], [2.782662, -0.000352, 29.878241], [2.782662, -0.000352, 37.832027], [2.782662, -0.000352, 45.785813], [5.565531, 2.783938, 29.878241], [5.565531, 2.783938, 37.832027], [5.565531, 2.783938, 45.785813]]}, "structure_after_relaxing_A": {"symbols": ["O", "O", "O", "O", "O", "O", "O", "O", "O", "O", "O", "O", "O", "O", "O", "O", "O", "O", "O", "O", "O", "O", "O", "O", "O", "O", "O", "O", "O", "O", "O", "O", "O", "Ta", "Ta", "Ta", "Nb", "Nb", "Nb", "Nb", "Nb", "Nb", "Nb", "Nb", "K", "K", "K", "Ag", "Ag", "Ag", "K", "K", "Ag", "Ag", "Ag", "O", "O", "O", "O", "O", "O", "O", "O", "O", "O", "O", "O", "O", "O", "O", "O", "O", "O", "O", "O", "O", "O", "O", "O", "O", "O", "O", "O", "O", "O", "O", "O", "O", "O", "O", "O", "O", "O", "O", "Ta", "Ta", "Ta", "Ta", "Ta", "Ta", "Ta", "Ta", "Ta", "Ta", "Ta", "Ta", "Ta", "K", "K", "K", "Na", "Na", "Na", "K", "K", "K", "K", "Na", "Na", "Na"], "cell": [[5.567, 0.0, 0.0], [0.0, 5.567, 0.0], [0.0019, -0.003064, 47.774259]], "positions": [[1.326528, 1.458891, 47.653365], [1.301984, 1.479674, 7.809829], [1.304877, 1.476486, 15.789843], [4.084609, 1.299232, 7.972812], [4.087277, 1.298608, 15.944589], [1.453657, 4.233473, 47.754999], [1.483773, 4.26554, 7.972246], [1.484064, 4.262306, 15.944947], [4.266398, 4.085098, 8.135229], [4.266656, 4.084476, 16.101281], [0.06702, 0.104018, 1.99029], [0.086499, 0.133338, 9.963216], [0.079588, 0.120394, 17.935261], [2.680997, 2.718353, 1.98947], [2.648012, 2.697093, 9.966517], [2.663315, 2.703297, 17.939792], [1.299622, 1.48366, 4.125672], [1.296487, 1.485734, 12.122604], [1.298907, 1.483981, 20.067765], [4.081938, 1.293249, 3.98423], [4.080184, 1.293084, 11.95816], [4.082536, 1.294352, 19.933763], [1.489434, 4.268724, 3.984678], [1.488889, 4.270574, 11.959428], [1.489304, 4.269285, 19.933343], [4.273528, 4.077486, 3.842167], [4.272586, 4.077924, 11.794983], [4.271917, 4.078485, 19.79664], [5.487737, 5.438581, 5.981566], [5.482574, 5.43032, 13.954371], [2.912778, 2.862355, 5.977418], [2.921061, 2.866565, 13.95107], [2.883908, 2.842632, 21.926934], [0.006134, -0.001694, -0.003366], [0.000691, 5.565886, 7.972529], [0.00137, 5.563106, 15.944633], [2.784191, 2.782386, 7.972529], [2.786224, 2.78076, 15.945102], [0.000988, 5.563264, 3.984931], [0.001036, 5.565329, 11.958794], [0.002127, 5.561989, 19.931681], [2.786967, 2.782456, 3.984338], [2.784536, 2.781829, 11.958794], [2.782002, 2.776048, 19.932567], [2.797997, 5.552656, 1.987064], [2.798651, 5.551156, 9.967823], [2.799039, 5.549624, 17.942342], [0.007906, 2.774611, 1.997688], [0.011831, 2.773234, 9.968965], [0.01182, 2.769969, 17.939129], [2.770672, 0.012672, 5.974719], [2.770422, 0.012502, 13.949765], [5.558252, 2.789265, 5.979158], [5.557242, 2.790424, 13.948622], [5.561511, 2.783014, 21.916743], [1.338571, 1.444457, 23.83889], [1.34575, 1.436586, 31.829545], [1.331827, 1.451129, 39.77464], [4.134867, 1.344527, 23.934262], [4.153173, 1.364686, 31.864747], [4.139622, 1.350887, 39.819877], [4.122597, 1.3357, 47.755458], [1.439722, 4.21655, 23.935006], [1.417627, 4.196187, 31.868628], [1.43226, 4.21049, 39.822286], [4.231838, 4.1185, 24.031279], [4.22505, 4.124286, 31.90383], [4.239716, 4.110255, 39.866077], [4.244256, 4.109588, 0.081353], [0.045872, 0.060702, 25.905974], [0.022075, 0.029536, 33.855134], [0.03432, 0.04004, 41.808361], [2.723908, 2.735806, 25.905763], [2.755697, 2.757806, 33.855134], [2.744238, 2.748312, 41.808291], [1.356228, 1.426026, 27.954812], [1.34575, 1.436586, 35.880723], [1.39846, 1.385056, 43.859102], [4.163536, 1.378199, 27.89364], [4.153173, 1.364686, 35.845521], [4.207972, 1.41476, 43.796352], [1.403806, 4.185356, 27.891379], [1.417627, 4.196187, 35.84164], [1.369382, 4.143139, 43.796303], [4.212457, 4.13665, 27.831809], [4.22505, 4.124286, 35.806437], [4.176352, 4.174136, 43.731977], [5.507535, 5.466243, 21.925811], [5.54138, 5.524306, 29.879585], [5.548725, 5.531338, 37.832027], [5.524667, 5.502672, 45.784046], [2.822744, 2.809905, 29.879648], [2.815103, 2.803068, 37.832027], [2.851232, 2.826602, 45.783787], [-0.002923, 5.559545, 23.919239], [0.0019, 5.563937, 31.866687], [0.003117, 5.564673, 39.820861], [2.786745, 2.782736, 23.919799], [2.7854, 2.780436, 31.866687], [2.785113, 2.779966, 39.820798], [2.781196, 2.775194, -0.004515], [0.001583, 5.566693, 27.892003], [0.0019, 5.563937, 35.84358], [0.003578, 5.559953, 43.796876], [2.782189, 2.780508, 27.892435], [2.7854, 2.780436, 35.84358], [2.789862, 2.779607, 43.79666], [2.786623, 5.562062, 25.913096], [2.788138, 5.561226, 33.855134], [2.788794, 5.561279, 41.808472], [0.005816, 2.772493, 25.907792], [0.005269, 2.776936, 33.855134], [0.010399, 2.772071, 41.808719], [2.775224, 0.006148, 21.931972], [2.782657, -0.000369, 29.880085], [2.782662, -0.000352, 37.832027], [2.786291, -0.003765, 45.775741], [5.561714, 2.788012, 29.881651], [5.565531, 2.783938, 37.832027], [5.563709, 2.773899, 45.780267]]}}, "run_times": ["r²SCAN relaxation of a strained layer in the DFT code, 4 runs (20 atoms): 28 to 108 s each on 16 vCPUs (AMD EPYC, Intel Xeon).", "r²SCAN bands and permittivity of a strained layer in the DFT code, 2 runs (20 atoms): 63 to 92 s each on 16 vCPUs (AMD EPYC).", "r²SCAN, HSE06, dielectric-dependent hybrid and spin–orbit levels of a strained layer in the DFT code, 2 runs (20 atoms): 129 to 151 s each on 16 vCPUs (AMD EPYC, Intel Xeon).", "r²SCAN relaxation of the superlattice (120 atoms): 147 s on 16 vCPUs (AMD EPYC)."]}